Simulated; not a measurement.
{"property": "core-level binding energies and their shifts (XPS)", "surface": "α-cristobalite SiO₂(101) with 4.9 single silanols per nm²", "species": "Zr(NEtMe)4 (tetrakis(ethylmethylamido)zirconium), after a reaction on the surface. It has become C12H34N4Zr (with H2 from the slab, bonded to the surface's O). Within the slab 2 O–H bonds opened.", "structure_from": "r²SCAN+rVV10 in our DFT code relaxed it, after a search with a learned potential. That search was for the whole adsorbate and met this product on the way, so other products may lie lower, and the barrier to it wasn't calculated. In that functional it lies at -2.95 eV from the clean slab and the free adsorbate.", "series": ["Core levels of the products of the adsorption of compounds of Zr on α-cristobalite SiO₂(101) with 4.9 single silanols per nm², changing the ligands", "Core levels of the products of the adsorption of the compounds M(NEtMe)4 on α-cristobalite SiO₂(101) with 4.9 single silanols per nm², changing the central atom M", "Core levels of the products of the adsorption of Zr(NEtMe)4 on hydroxylated crystalline oxides, changing the oxide", "Core levels of the products of the adsorption of Zr(NEtMe)4 on hydroxylated SiO₂, changing its form and face", "Core levels of the products of the adsorption of Zr(NEtMe)4 on the metals, nitrides and oxides that meet in selective deposition, changing the surface", "Core levels of the products of the adsorption of Zr(NEtMe)4 on α-cristobalite SiO₂(101), changing how the surface is ended"], "slab": "The slab was cut from the bulk crystal, with two sheets of tetrahedra. Its lowest layers are held at the bulk's places, and their cut bonds are capped with H. Its top was annealed with the learned potential PET-MAD-S 1.6, and r²SCAN+rVV10 then chose among several forms. Here its cell has 64 O, 32 Si, 48 H, Zr, 12 C and 4 N in all, on 1.63 nm², which makes 0.61 of the added species per nm².", "definition": "A binding energy is the energy that takes one electron out of that atom's core shell, with the other electrons relaxed and the nuclei held, as in the main line of an X-ray photoelectron spectrum (XPS). It counts from the clean face's vacuum level, with the substrate's own lines held where they are on the clean face, as spectra are aligned in practice. A measured spectrum counts from the sample's Fermi level, and so lies several eV lower, so it's the distances between the lines here, the substrate's included, that compare with one. A shift is this line less the other, so that a positive one is a higher binding energy. Its initial-state part is the change in the depth of the shell's Kohn–Sham level without a hole, and its final-state part is the rest, which is negative where the hole is better screened. Satellites, multiplets and vibrations are left out.", "method": "Plane-wave PAW DFT in VASP 6.6.1, in r²SCAN, HSE06 and PBEsol, all on that one structure, with a cutoff of 450 eV, real-space projectors, Gaussian smearing of 0.05 eV, the Γ point, and the Coulomb kernel cut off across the vacuum. The PAW files are O, Si_GW, H, Zr_sv, C and N_GW. Each energy is the difference of two self-consistent total energies, with and without the hole (ΔSCF). The hole is spherical and has no spin, and the rest of the core is frozen. The runs have no spin. The electron leaves the slab. Our own classical correction turns the thin slab, with a hole in every cell, into a thick solid with one hole. It treats the hole as a charge in a layered dielectric (after Komsa and Pasquarello, Phys. Rev. Lett. 110, 095505, 2013), whose permittivity is the slab's own answer to a field in r²SCAN. With a hole the bands' fillings are held, with few or no empty bands, so VASP's warnings of too few bands and of their order are expected. The energy is minimised until a step gains under 3 meV, or for at most 16 steps (twice, if those still gain over 30), in PBEsol from the ground state's orbitals, and then in each other functional from the last one's. That aims at the state which grows out of the ground state, though where the hole pulls an empty level down, electrons can drift into it. Charges are Bader's, from critic2, and count the hole's own. They're only a rough guide to a shift, since a hole makes its atom's basin swell, and the border between two atoms of one element moves easily. So a species' gain of Bader electrons overstates what the hole draws from the slab, most of all where its atom is bonded to the surface. A bond here is a distance within about 0.4 Å of the sum of two covalent radii.", "scale": "The calculation gives only differences, so each functional is made to match one measured line of each element, which no shift depends on: Zr 3d5/2 at 178.8 eV from the Fermi level in zirconium (as given by the X-Ray Data Booklet), with HSE06 made to match r²SCAN on ZrCl4 gas instead; N 1s at 405.52 eV in NH3 gas (as given by Jana and Herbert, 2023); C 1s at 290.84 eV in CH4 gas (as given by Wang and Chong, 2025); O 1s at 539.9 eV in H2O gas (as given by Ozaki et al., 2016); Si 2p3/2 at 107.1 eV in SiH4 gas (our estimate from the 107.3 eV that Ozaki et al., 2016 give for Si 2p, which we take for the doublet's centre). ", "known_errors": "Our lab check was on OH, water and small molecules on oxides, half of them on TiO₂. r²SCAN missed 14 measured shifts between two lines of one element in one sample by 0.30 eV on average, or 11% of their mean size (HSE06 by 0.31 eV and PBEsol by 0.29 eV), and by 1.1 at most, and had the right sign in 14 of the 14 of 0.2 eV or more. It missed 4 distances between lines of unlike elements by 0.34 eV on average, or 0.16% (HSE06 by 0.26 eV and PBEsol by 0.53 eV), and by 0.5 at most. That met our own marks. It had no case like this one, with such a species on this sort of substrate, so these values' errors may be larger. A transition metal's own line in a compound is less sure: r²SCAN missed 6 measured shifts of Ti, Cr, Fe and Co between gases by 0.45 eV on average, or 18% (HSE06 by 0.30 eV). The scale of Zr is set in a metallic crystal, and carries over to other materials less well. On such scales r²SCAN's binding energies of gases were off from measurements by -0.1 to +0.1 eV for Sn, -1.2 to -0.3 eV for Ti, -1.1 to -0.3 eV for Cr, +0.3 to +0.4 eV for Fe and +0.2 to +0.9 eV for Co (at most 0.3%), and no other element was tested. A distance between such a line and another element's has that error too, and shifts between like compounds should be surer. On the molecules by which we chose the PAW files, r²SCAN's shifts differed on average from those of all-electron PySCF, whose whole core relaxes, by 0.05 eV for Zr (2%; 4 molecules; 0.05 eV in the final-state part alone), 0.04 eV for N (1%; 8 molecules; 0.02 eV in the final-state part alone), 0.05 eV for C (1%; 10 molecules; 0.03 eV in the final-state part alone), 0.03 eV for O (2%; 8 molecules; 0.05 eV in the final-state part alone) and 0.18 eV for Si (7%; 6 molecules; 0.11 eV in the final-state part alone). In tests on a few insulators and semiconductors, a line moved by 0.03 eV on average and 0.16 at most with the holes twice as far apart, at the same coverage (21 holes, in PBEsol); by 0.03 eV on average and 0.10 at most with a thicker slab (9 holes, in PBEsol); by 0.01 eV on average and 0.08 at most with a finer k-mesh (15 holes, in PBEsol); by 0.03 eV on average and 0.13 at most with a cutoff of 600 eV and exact projectors (9 holes, in r²SCAN). Between our thin slabs of one compound, the distance of the substrate's own lines from each other varies by up to about 0.4 eV (0.7 in SrTiO₃). No shift of a surface species from a free molecule was checked against measurements, and such a one also has the error of the face's vacuum level. The lines are for this coverage, and include the field of the species in the other cells. In three PBEsol tests outside metals, a quarter of the coverage moved a line by 0.14 to 0.37 eV, or 14 to 27% of the species' change to the vacuum level. A line also depends on its structure: bonds 0.02 Å shorter moved one molecule's Hf 4f by 0.22 eV.", "substrate": {"about": "Its own lines are of a hole on one atom near the clean slab's middle, which is only 4 Å under its outermost atoms, moved by their initial-state shifts to the mean of that element's atoms there.", "binding_energy_eV": {"Si 2p3/2": {"r²SCAN": 108.64, "HSE06": 108.69, "PBEsol": 108.4}, "O 1s": {"r²SCAN": 537.97, "HSE06": 537.95, "PBEsol": 537.94}}, "electronic_permittivity_in_the_slab's_middle_in_r²SCAN": 2.2, "change_of_the_vacuum_level_from_the_clean_face's_in_r²SCAN_eV": -1.43}, "lines": [{"line": "Zr 3d5/2", "atom": "Zr1", "which_is": "Zr in C12H34N4Zr, bonded to 4 N, and to O of the surface", "atoms_like_it_with_itself": 1, "bond_lengths_ang": {"N": [2.04, 2.05, 2.34, 2.41], "surface O": [1.99]}, "height_over_the_clean_face's_outermost_heavy_atom_ang": 1.8, "binding_energy_eV": {"r²SCAN": 186.9, "HSE06": 186.92, "PBEsol": 186.55}, "shifts": [{"from": "free Zr(NEtMe)4's Zr bonded to 4 N", "eV": {"r²SCAN": 1.75, "HSE06": 1.77, "PBEsol": 1.68}, "initial-state_part_in_r²SCAN_eV": 2.13, "final-state_part_in_r²SCAN_eV": -0.38}], "in_r²SCAN": {"bader_charge_without_and_with_the_hole_e": [2.45, 2.4], "species'_gain_of_bader_electrons_with_the_hole": 0.21, "correction_for_the_hole's_images_already_included_eV": 2.29}}, {"line": "N 1s", "atom": "N2", "which_is": "N in C12H34N4Zr, bonded to H, 2 C and Zr", "atoms_like_it_with_itself": 1, "bond_lengths_ang": {"H": [1.05], "C": [1.47, 1.48], "Zr": [2.34]}, "hydrogen_bonds": ["donated to O, 1.70 Å from the H"], "height_over_the_clean_face's_outermost_heavy_atom_ang": 1.8, "binding_energy_eV": {"r²SCAN": 404.9, "HSE06": 405.02, "PBEsol": 404.94}, "shifts": [{"from": "free Zr(NEtMe)4's N bonded to 2 C and Zr", "eV": {"r²SCAN": 2.25, "HSE06": 2.35, "PBEsol": 2.11}, "initial-state_part_in_r²SCAN_eV": 2.29, "final-state_part_in_r²SCAN_eV": -0.04}], "in_r²SCAN": {"bader_charge_without_and_with_the_hole_e": [-1.27, -1.22], "species'_gain_of_bader_electrons_with_the_hole": 0.1, "correction_for_the_hole's_images_already_included_eV": 2.26}}, {"line": "N 1s", "atom": "N3", "which_is": "N in C12H34N4Zr, bonded to H, 2 C and Zr", "atoms_like_it_with_itself": 1, "bond_lengths_ang": {"H": [1.02], "C": [1.48, 1.48], "Zr": [2.41]}, "height_over_the_clean_face's_outermost_heavy_atom_ang": 1.6, "binding_energy_eV": {"r²SCAN": 405.67, "HSE06": 405.79, "PBEsol": 405.68}, "shifts": [{"from": "free Zr(NEtMe)4's N bonded to 2 C and Zr", "eV": {"r²SCAN": 3.02, "HSE06": 3.11, "PBEsol": 2.85}, "initial-state_part_in_r²SCAN_eV": 2.92, "final-state_part_in_r²SCAN_eV": 0.1}], "in_r²SCAN": {"bader_charge_without_and_with_the_hole_e": [-1.19, -1.23], "species'_gain_of_bader_electrons_with_the_hole": 0.08, "correction_for_the_hole's_images_already_included_eV": 2.24}}, {"line": "C 1s", "atom": "C4", "which_is": "C in C12H34N4Zr, bonded to 3 H and N", "atoms_like_it_with_itself": 3, "bond_lengths_ang": {"H": [1.1, 1.1, 1.1], "N": [1.46]}, "height_over_the_clean_face's_outermost_heavy_atom_ang": 1.8, "binding_energy_eV": {"r²SCAN": 291.07, "HSE06": 291.1, "PBEsol": 291.01}, "shifts": [{"from": "free Zr(NEtMe)4's C bonded to 3 H and N (the mean of 4 such atoms, at 290.77 eV in r²SCAN, which lie from 290.72 to 290.89)", "eV": {"r²SCAN": 0.3, "HSE06": 0.3, "PBEsol": 0.26}, "initial-state_part_in_r²SCAN_eV": 0.93, "final-state_part_in_r²SCAN_eV": -0.63}], "in_r²SCAN": {"bader_charge_without_and_with_the_hole_e": [0.35, -0.77], "species'_gain_of_bader_electrons_with_the_hole": 0.09, "range_of_the_like_atoms'_initial-state_shifts_from_this_one_eV": [0.0, 0.35], "correction_for_the_hole's_images_already_included_eV": 2.26}}, {"line": "C 1s", "atom": "C5", "which_is": "C in C12H34N4Zr, bonded to 3 H and N", "atoms_like_it_with_itself": 1, "bond_lengths_ang": {"H": [1.1, 1.1, 1.1], "N": [1.45]}, "height_over_the_clean_face's_outermost_heavy_atom_ang": 4.5, "binding_energy_eV": {"r²SCAN": 291.98, "HSE06": 292.01, "PBEsol": 291.91}, "shifts": [{"from": "free Zr(NEtMe)4's C bonded to 3 H and N (the mean of 4 such atoms, at 290.77 eV in r²SCAN, which lie from 290.72 to 290.89)", "eV": {"r²SCAN": 1.2, "HSE06": 1.21, "PBEsol": 1.16}, "initial-state_part_in_r²SCAN_eV": 1.67, "final-state_part_in_r²SCAN_eV": -0.47}], "in_r²SCAN": {"bader_charge_without_and_with_the_hole_e": [0.36, -0.77], "species'_gain_of_bader_electrons_with_the_hole": 0.09, "correction_for_the_hole's_images_already_included_eV": 2.41}}, {"line": "N 1s", "atom": "N6", "which_is": "N in C12H34N4Zr, bonded to 2 C and Zr", "atoms_like_it_with_itself": 2, "bond_lengths_ang": {"C": [1.45, 1.46], "Zr": [2.04]}, "height_over_the_clean_face's_outermost_heavy_atom_ang": 2.7, "binding_energy_eV": {"r²SCAN": 403.65, "HSE06": 403.7, "PBEsol": 403.8}, "shifts": [{"from": "free Zr(NEtMe)4's N bonded to 2 C and Zr", "eV": {"r²SCAN": 1.0, "HSE06": 1.02, "PBEsol": 0.97}, "initial-state_part_in_r²SCAN_eV": 1.58, "final-state_part_in_r²SCAN_eV": -0.58}], "in_r²SCAN": {"bader_charge_without_and_with_the_hole_e": [-1.31, -1.21], "species'_gain_of_bader_electrons_with_the_hole": 0.11, "range_of_the_like_atoms'_initial-state_shifts_from_this_one_eV": [0.0, 0.14], "correction_for_the_hole's_images_already_included_eV": 2.3}}, {"line": "C 1s", "atom": "C7", "which_is": "C in C12H34N4Zr, bonded to 2 H, N and C", "atoms_like_it_with_itself": 4, "bond_lengths_ang": {"H": [1.1, 1.1], "N": [1.46], "C": [1.53]}, "height_over_the_clean_face's_outermost_heavy_atom_ang": 2.8, "binding_energy_eV": {"r²SCAN": 291.74, "HSE06": 291.79, "PBEsol": 291.72}, "shifts": [{"from": "free Zr(NEtMe)4's C bonded to 2 H, N and C", "eV": {"r²SCAN": 0.96, "HSE06": 0.97, "PBEsol": 0.92}, "initial-state_part_in_r²SCAN_eV": 1.52, "final-state_part_in_r²SCAN_eV": -0.56}], "in_r²SCAN": {"bader_charge_without_and_with_the_hole_e": [0.39, -0.72], "species'_gain_of_bader_electrons_with_the_hole": 0.08, "range_of_the_like_atoms'_initial-state_shifts_from_this_one_eV": [-0.22, 0.31], "correction_for_the_hole's_images_already_included_eV": 2.32}}, {"line": "C 1s", "atom": "C8", "which_is": "C in C12H34N4Zr, bonded to 3 H and C", "atoms_like_it_with_itself": 1, "bond_lengths_ang": {"H": [1.09, 1.09, 1.09], "C": [1.52]}, "height_over_the_clean_face's_outermost_heavy_atom_ang": 2.9, "binding_energy_eV": {"r²SCAN": 290.63, "HSE06": 290.67, "PBEsol": 290.59}, "shifts": [{"from": "free Zr(NEtMe)4's C bonded to 3 H and C", "eV": {"r²SCAN": 0.54, "HSE06": 0.57, "PBEsol": 0.5}, "initial-state_part_in_r²SCAN_eV": 1.03, "final-state_part_in_r²SCAN_eV": -0.49}], "in_r²SCAN": {"bader_charge_without_and_with_the_hole_e": [-0.03, -1.09], "species'_gain_of_bader_electrons_with_the_hole": 0.07, "correction_for_the_hole's_images_already_included_eV": 2.31}}, {"line": "C 1s", "atom": "C9", "which_is": "C in C12H34N4Zr, bonded to 3 H and C", "atoms_like_it_with_itself": 3, "bond_lengths_ang": {"H": [1.09, 1.09, 1.09], "C": [1.53]}, "height_over_the_clean_face's_outermost_heavy_atom_ang": 5.0, "binding_energy_eV": {"r²SCAN": 291.06, "HSE06": 291.1, "PBEsol": 291.05}, "shifts": [{"from": "free Zr(NEtMe)4's C bonded to 3 H and C", "eV": {"r²SCAN": 0.97, "HSE06": 1.0, "PBEsol": 0.96}, "initial-state_part_in_r²SCAN_eV": 1.5, "final-state_part_in_r²SCAN_eV": -0.53}], "in_r²SCAN": {"bader_charge_without_and_with_the_hole_e": [0.02, -1.1], "species'_gain_of_bader_electrons_with_the_hole": 0.09, "range_of_the_like_atoms'_initial-state_shifts_from_this_one_eV": [-0.05, 0.2], "correction_for_the_hole's_images_already_included_eV": 2.47}}, {"line": "O 1s", "atom": "O10", "which_is": "surface O bonded to Si, and to Zr of the species", "atoms_like_it_with_itself": 1, "bond_lengths_ang": {"Si": [1.61], "species Zr": [1.99]}, "height_over_the_clean_face's_outermost_heavy_atom_ang": -0.1, "binding_energy_eV": {"r²SCAN": 536.63, "HSE06": 536.62, "PBEsol": 536.66}, "shifts": [{"from": "the substrate's own line", "eV": {"r²SCAN": -1.35, "HSE06": -1.33, "PBEsol": -1.29}, "initial-state_part_in_r²SCAN_eV": -0.5, "final-state_part_in_r²SCAN_eV": -0.85}], "in_r²SCAN": {"bader_charge_without_and_with_the_hole_e": [-1.49, -0.85], "correction_for_the_hole's_images_already_included_eV": 2.17}}, {"line": "O 1s", "atom": "O11", "which_is": "surface O bonded to Si", "atoms_like_it_with_itself": 1, "bond_lengths_ang": {"Si": [1.57]}, "hydrogen_bonds": ["accepted from O, 1.71 Å from the H", "accepted from N, 1.70 Å from the H"], "height_over_the_clean_face's_outermost_heavy_atom_ang": 0.0, "binding_energy_eV": {"r²SCAN": 535.01, "HSE06": 534.95, "PBEsol": 535.15}, "shifts": [{"from": "the substrate's own line", "eV": {"r²SCAN": -2.97, "HSE06": -3.0, "PBEsol": -2.79}, "initial-state_part_in_r²SCAN_eV": -2.3, "final-state_part_in_r²SCAN_eV": -0.67}], "in_r²SCAN": {"bader_charge_without_and_with_the_hole_e": [-1.54, -0.86], "correction_for_the_hole's_images_already_included_eV": 2.13}}], "agreement_of_the_functionals": {"shifts_whose_sign_they_agree_on": 11, "shifts_whose_sign_they_disagree_on": 0, "their_mean_span": "0.11 eV, or 7% of the shifts' mean size"}, "clean_face's_top_atoms'_binding_energies_in_r²SCAN_eV": ["O bonded to H and Si, 0.3 Å deep: 538.52", "O bonded to 2 Si, 1.3 Å deep: 538.13", "O bonded to 2 Si, 1.9 Å deep: 538.04", "O bonded to 2 Si, 2.9 Å deep: 537.98"], "structure": {"about": "In Å, with z along the outward normal. The atoms with lines are numbered, and the rest of the species and the slab's nearest atoms follow.", "cell_ang": [[12.857, 0.0, 0.0], [-2.052, 12.692, 0.0], [0.0, 0.0, 25.0]], "atoms": ["Zr1 0.00 0.00 0.00", "N2 -1.69 1.61 -0.06", "N3 1.54 -1.83 -0.29", "C4 1.57 2.45 -0.02", "C5 -0.63 -1.31 2.65", "N6 1.30 1.31 0.86", "C7 -2.15 -2.10 0.93", "C8 -2.82 3.58 1.04", "C9 1.36 2.36 3.13", "O10 -0.33 -0.13 -1.96", "O11 -1.05 3.58 -1.85", "H 2.07 -1.64 -1.14", "H -1.42 2.27 -0.83", "C -1.84 2.42 1.16", "C -2.96 0.95 -0.43", "H -2.50 4.25 0.24", "H -3.84 3.24 0.84", "H -2.83 4.14 1.98", "H -2.13 1.74 1.98", "H -0.85 2.81 1.41", "H -2.79 0.27 -1.27", "H -3.32 0.37 0.42", "H -3.72 1.67 -0.73", "C 1.99 1.40 2.13", "H 0.35 2.03 3.40", "H 1.29 3.37 2.72", "H 1.95 2.41 4.05", "H 3.03 1.70 1.96", "H 2.04 0.40 2.58", "H 1.20 3.39 0.40", "H 1.05 2.33 -0.98", "H 2.64 2.54 -0.23", "C -3.39 -2.02 1.81", "N -1.08 -1.18 1.28", "H -3.76 -1.00 1.90", "H -3.19 -2.40 2.82", "H -4.19 -2.63 1.38", "H -1.78 -3.14 0.96", "H -2.44 -1.92 -0.12", "H 0.25 -0.67 2.82", "H -0.33 -2.34 2.89", "H -1.39 -1.00 3.37", "C 3.76 -1.24 0.73", "C 2.53 -2.14 0.77", "C 0.72 -3.03 -0.54", "H 4.37 -1.41 1.61", "H 3.47 -0.19 0.70", "H 4.37 -1.48 -0.14", "H 2.03 -2.06 1.74", "H 2.85 -3.18 0.66", "H 0.31 -3.38 0.41", "H 1.31 -3.83 -0.99", "H -0.11 -2.79 -1.20", "Si -0.54 4.29 -3.16", "Si -0.55 -0.56 -3.49", "H -2.75 3.52 -2.06", "H 3.93 0.11 -1.43", "O 3.49 -3.16 -2.12", "O -3.75 3.45 -2.23", "H 4.43 -3.09 -1.90", "O 3.12 0.42 -1.84", "O -1.74 5.27 -3.70", "O -0.91 -4.27 -3.17", "O 0.27 -1.93 -3.75", "O -0.04 0.57 -4.53", "O -2.10 -0.94 -3.81", "O -0.19 3.23 -4.38", "O -3.40 1.28 -3.77", "O 1.99 1.99 -3.58", "O 0.78 5.28 -3.09", "O 1.64 -4.09 -3.78", "O -4.63 -1.02 -3.14", "Si -3.54 -0.29 -4.10", "Si 0.17 -3.50 -4.11", "H -4.16 5.71 -1.82", "Si -4.13 2.72 -3.63", "O 6.68 -2.83 -1.85"]}, "run_times": ["the ground state of a slab in VASP, in PBEsol and then r²SCAN and then HSE06, with its answer to a field (161 atoms): 1,816 s on 16 vCPUs (AMD EPYC).", "a core hole of a slab in VASP, in PBEsol and then r²SCAN and then HSE06, 11 runs (161 atoms): 672 to 1,535 s each on 16 vCPUs (AMD EPYC, Intel Xeon)."]}